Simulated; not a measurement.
{"formula": "La3YO6", "space_group": "Ia-3", "property": "infrared spectrum", "method": {"name": "r²SCAN, from the harmonic vibrations at Γ and the Born charges", "program": "dft", "known_error": "In our tests of r²SCAN on 200 measured infrared and Raman lines of 41 crystals, half of the frequencies were within 1.6% and nine in ten within 7%, soft ones worst, but no intensity was compared with a measurement."}, "notes": ["By symmetry, the optical modes are 4Ag + 4Eg + 14Tg, seen in Raman spectra alone; 16Tu, seen in infrared spectra alone; and 5Au + 5Eu, seen in neither.", "The lines are at their harmonic, transverse frequencies. Stability away from Γ wasn't calculated. Intensities are areas, averaged over directions and for a mole of the formula as it's written. A relative one has the largest as 100, and is null where symmetry forbids the line. Only the main shares of the kinetic energy are given. A line with no motion named may still stretch bonds.", "The remaining notes are on the crystal's structure and ground state.", "The gap in r²SCAN is typically 20 to 30% too narrow, by our tests."], "structure": {"cell": {"a": 11.192}, "sites": [["La", "24d", 0.2815, 0, 0.25], ["Y", "8a", 0, 0, 0], ["O", "48e", 0.0954, 0.1343, 0.6266]], "relaxed_in": "r²SCAN", "starting_structure": "an ordered model of a disordered alloy, made by putting other elements into a structure from the Materials Project or the Crystallography Open Database and relaxing it with the learned potential PET-OMat"}, "values": {"infrared_active_lines": 16, "strongest_line_cm-1": 265, "its_intensity_km_per_mol": 3918, "total_intensity_km_per_mol": 9055, "highest_polar_longitudinal_frequency_cm-1": 551, "lines": [{"frequency_cm-1": 88, "symmetry": "Tg", "relative_intensity": null, "raman_active": true, "kinetic_energy": "La 95%"}, {"frequency_cm-1": 93, "symmetry": "Tu", "relative_intensity": 0, "raman_active": false, "kinetic_energy": "La 67%, Y 24%"}, {"frequency_cm-1": 95, "symmetry": "Tg", "relative_intensity": null, "raman_active": true, "kinetic_energy": "La 95%"}, {"frequency_cm-1": 99, "symmetry": "Eu", "relative_intensity": null, "raman_active": false, "kinetic_energy": "La 70%, Y 24%"}, {"frequency_cm-1": 102, "symmetry": "Au", "relative_intensity": null, "raman_active": false, "kinetic_energy": "La 48%, Y 46%"}, {"frequency_cm-1": 118, "symmetry": "Ag", "relative_intensity": null, "raman_active": true, "kinetic_energy": "La 95%"}, {"frequency_cm-1": 124, "symmetry": "Tu", "relative_intensity": 0, "raman_active": false, "kinetic_energy": "La 95%"}, {"frequency_cm-1": 129, "symmetry": "Tg", "relative_intensity": null, "raman_active": true, "kinetic_energy": "La 96%"}, {"frequency_cm-1": 131, "symmetry": "Tu", "relative_intensity": 0, "raman_active": false, "kinetic_energy": "La 74%, Y 21%"}, {"frequency_cm-1": 141, "symmetry": "Eg", "relative_intensity": null, "raman_active": true, "kinetic_energy": "La 94%"}, {"frequency_cm-1": 144, "symmetry": "Tu", "relative_intensity": 0, "raman_active": false, "kinetic_energy": "Y 59%, La 39%"}, {"frequency_cm-1": 163, "symmetry": "Tu", "relative_intensity": 1, "raman_active": false, "kinetic_energy": "Y 55%, La 40%"}, {"frequency_cm-1": 175, "symmetry": "Tg", "relative_intensity": null, "raman_active": true, "kinetic_energy": "La 92%"}, {"frequency_cm-1": 180, "symmetry": "Au", "relative_intensity": null, "raman_active": false, "kinetic_energy": "Y 49%, La 42%"}, {"frequency_cm-1": 191, "symmetry": "Tg", "relative_intensity": null, "raman_active": true, "kinetic_energy": "La 95%"}, {"frequency_cm-1": 196, "symmetry": "Tu", "relative_intensity": 0, "raman_active": false, "kinetic_energy": "Y 59%, La 27%"}, {"frequency_cm-1": 198, "symmetry": "Eu", "relative_intensity": null, "raman_active": false, "kinetic_energy": "Y 66%, La 23%"}, {"frequency_cm-1": 229, "symmetry": "Tu", "relative_intensity": 28, "raman_active": false, "kinetic_energy": "O 89%", "motion": "stretches Y–O and La–O"}, {"frequency_cm-1": 236, "symmetry": "Tu", "relative_intensity": 5, "raman_active": false, "kinetic_energy": "La 60%, Y 32%"}, {"frequency_cm-1": 255, "symmetry": "Au", "relative_intensity": null, "raman_active": false, "kinetic_energy": "O 93%", "motion": "stretches Y–O and La–O"}, {"frequency_cm-1": 265, "symmetry": "Tu", "relative_intensity": 100, "raman_active": false, "kinetic_energy": "O 88%", "motion": "stretches La–O and Y–O"}, {"frequency_cm-1": 267, "symmetry": "Tg", "relative_intensity": null, "raman_active": true, "kinetic_energy": "O 94%", "motion": "stretches La–O"}, {"frequency_cm-1": 270, "symmetry": "Tu", "relative_intensity": 22, "raman_active": false, "kinetic_energy": "O 87%", "motion": "stretches La–O"}, {"frequency_cm-1": 274, "symmetry": "Tg", "relative_intensity": null, "raman_active": true, "kinetic_energy": "O 99%", "motion": "stretches La–O"}, {"frequency_cm-1": 278, "symmetry": "Eg", "relative_intensity": null, "raman_active": true, "kinetic_energy": "O 99%", "motion": "stretches La–O"}, {"frequency_cm-1": 283, "symmetry": "Tu", "relative_intensity": 61, "raman_active": false, "kinetic_energy": "O 92%", "motion": "stretches Y–O"}, {"frequency_cm-1": 283, "symmetry": "Tg", "relative_intensity": null, "raman_active": true, "kinetic_energy": "O 97%", "motion": "stretches La–O"}, {"frequency_cm-1": 285, "symmetry": "Eu", "relative_intensity": null, "raman_active": false, "kinetic_energy": "O 96%", "motion": "stretches La–O"}, {"frequency_cm-1": 292, "symmetry": "Ag", "relative_intensity": null, "raman_active": true, "kinetic_energy": "O 96%", "motion": "stretches La–O"}, {"frequency_cm-1": 296, "symmetry": "Tu", "relative_intensity": 0, "raman_active": false, "kinetic_energy": "O 94%", "motion": "stretches La–O"}, {"frequency_cm-1": 309, "symmetry": "Tg", "relative_intensity": null, "raman_active": true, "kinetic_energy": "O 97%", "motion": "stretches La–O"}, {"frequency_cm-1": 309, "symmetry": "Eg", "relative_intensity": null, "raman_active": true, "kinetic_energy": "O 95%"}, {"frequency_cm-1": 318, "symmetry": "Tg", "relative_intensity": null, "raman_active": true, "kinetic_energy": "O 96%", "motion": "stretches La–O"}, {"frequency_cm-1": 336, "symmetry": "Eu", "relative_intensity": null, "raman_active": false, "kinetic_energy": "O 92%"}, {"frequency_cm-1": 338, "symmetry": "Tu", "relative_intensity": 7, "raman_active": false, "kinetic_energy": "O 97%", "motion": "stretches La–O"}, {"frequency_cm-1": 343, "symmetry": "Ag", "relative_intensity": null, "raman_active": true, "kinetic_energy": "O 99%", "motion": "stretches La–O"}, {"frequency_cm-1": 343, "symmetry": "Au", "relative_intensity": null, "raman_active": false, "kinetic_energy": "O 98%", "motion": "stretches La–O"}, {"frequency_cm-1": 360, "symmetry": "Tg", "relative_intensity": null, "raman_active": true, "kinetic_energy": "O 98%", "motion": "stretches La–O"}, {"frequency_cm-1": 373, "symmetry": "Tu", "relative_intensity": 2, "raman_active": false, "kinetic_energy": "O 98%", "motion": "stretches La–O"}, {"frequency_cm-1": 385, "symmetry": "Tg", "relative_intensity": null, "raman_active": true, "kinetic_energy": "O 99%", "motion": "stretches La–O"}, {"frequency_cm-1": 394, "symmetry": "Tu", "relative_intensity": 1, "raman_active": false, "kinetic_energy": "O 99%", "motion": "stretches La–O"}, {"frequency_cm-1": 475, "symmetry": "Tg", "relative_intensity": null, "raman_active": true, "kinetic_energy": "O 96%"}, {"frequency_cm-1": 475, "symmetry": "Au", "relative_intensity": null, "raman_active": false, "kinetic_energy": "O 95%", "motion": "stretches La–O"}, {"frequency_cm-1": 505, "symmetry": "Tu", "relative_intensity": 3, "raman_active": false, "kinetic_energy": "O 95%", "motion": "stretches La–O"}, {"frequency_cm-1": 511, "symmetry": "Ag", "relative_intensity": null, "raman_active": true, "kinetic_energy": "O 100%", "motion": "stretches Y–O"}, {"frequency_cm-1": 516, "symmetry": "Eg", "relative_intensity": null, "raman_active": true, "kinetic_energy": "O 100%", "motion": "stretches La–O"}, {"frequency_cm-1": 527, "symmetry": "Eu", "relative_intensity": null, "raman_active": false, "kinetic_energy": "O 96%", "motion": "stretches La–O"}, {"frequency_cm-1": 532, "symmetry": "Tg", "relative_intensity": null, "raman_active": true, "kinetic_energy": "O 97%", "motion": "stretches La–O"}]}, "ground_state": {"method": "r²SCAN", "program": "dft", "energy_above_hull_meV_per_atom": 23, "magnetic_order": "none"}, "notes_on_the_results": {"notes": ["The Born charges, as means over directions and each element's atoms, are 3.94 for La, 3.81 for Y and −2.61 for O. A flat surface's strongest phonon polariton, at which the permittivity is −1, lies at 482 cm⁻¹.", "The remaining notes are on the crystal's structure and ground state.", "Another structure of this formula, one built by analogy in space group R-3, lies 20 meV per atom below the crystal."]}, "run_times": {"this_property": ["r²SCAN DFPT Γ-point phonons, permittivity and Born charges with their ground state (40 atoms, 3×3×3 k-mesh, 3×3×3 k-mesh for the density and further k-points of its own for the field's response): 2.1 min on 16 vCPUs (AMD EPYC)."]}}